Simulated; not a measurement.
{"formula": "Cs2LiMn(CN)6", "space_group": "C2/m", "property": "relaxed structure and formation energy", "method": {"name": "r²SCAN", "program": "dft", "known_error": "On compounds other than oxides and halides in our tests, it missed measured formation enthalpies by 0.06 eV per atom and volumes by 1.6% on average. Its competing phases and elements may have used any of our builds. Put on one zero, their energies agreed within 0.13 meV per atom in nine of ten, but about one magnetic run in fifty ended in another state."}, "notes": ["The hull is built from a list of measured and predicted phases of these elements, in the same method. Most of those were relaxed by a learned potential and then loosely by DFT, which in a few left the potential's cell as it was.", "In our tests the cohesive energies of 22 transition metals missed by 0.4 eV per atom on average, and a compound carries its elements' errors in proportion.", "A label such as C1 counts that element's sites, in the structure's order.", "The crystal's structure is within 0.1 Å of space group I4/m.", "r²SCAN can choose the wrong magnetic order, or give one to a crystal that really has none."], "caution": "Some of these results are doubtful; see the notes after them.", "structure": {"cell": {"a": 10.523, "b": 10.662, "c": 7.438, "beta": 134.8}, "sites": [["Cs", "4g", 0, 0.2488, 0], ["Li", "2c", 0, 0, 0.5], ["Mn", "2d", 0, 0.5, 0.5], ["C", "4h", 0, 0.3162, 0.5], ["C", "4i", 0.2882, 0, 0.4458], ["C", "4i", 0.3403, 0, 0.1303], ["N", "4h", 0, 0.2069, 0.5], ["N", "4i", 0.1629, 0, 0.4139], ["N", "4i", 0.2474, 0, 0.9122]], "relaxed_in": "r²SCAN", "before_relaxation": {"source": "a measured one from the Crystallography Open Database", "space_group": "Fm-3m", "cell": {"a": 10.667}, "sites": [["Cs", "8c", 0.25, 0.25, 0.25], ["Li", "4a", 0, 0, 0], ["Mn", "4b", 0.5, 0.5, 0.5], ["C", "24e", 0.3147, 0, 0], ["N", "24e", 0.2074, 0, 0]]}}, "values": {"formation_energy_eV_per_atom": -0.216, "energy_above_hull_meV_per_atom": 161, "cohesive_energy_eV_per_atom": 5.25, "band_gap_eV": 0.57, "gap_is_direct": false, "least_direct_gap_eV": 0.58, "density_g_per_cm3": 2.71, "volume_Å3_per_atom": 18.5, "magnetic_order": "ferromagnetic", "kind_of_order_is_decided_in_this_method": false, "net_moment_μB_per_formula_unit": 2.0, "dimensions_of_bonding": 3, "is_polar": false, "nearest_neighbours_Å": {"C–N": 1.16, "Mn–C": 1.96, "Li–N": 2.21, "Cs–N": 3.47}, "neighbours": {"Cs": "8 N at 3.47 to 3.76 Å and 12 C at 3.61 to 4.02 Å [4 more N at 4.08 to 4.12 Å]", "Li": "6 N (4 at 2.21 and 2 at 2.22 Å) [LiN₆ octahedron]", "Mn": "6 C (2 at 1.96 and 4 at 1.97 Å) [MnC₆ octahedron]", "C1, C2 and C3": "1 N at 1.16 Å, 1 Mn at 1.96 to 1.97 Å (N–C–Mn 179 to 180°) and 4 Cs at 3.61 to 4.02 Å", "N1": "1 C at 1.16 Å, 1 Li at 2.21 Å and 4 Cs (2 at 3.75 and 2 at 3.76 Å)", "N2 and N3": "1 C at 1.16 Å, 1 Li at 2.21 to 2.22 Å and 2 Cs at 3.47 to 3.50 Å"}, "lowest_mixture_of_other_formulas": [{"formula": "MnCN2", "space_group": "P6_3/mmc", "share_of_atoms": 0.25, "formation_energy_eV_per_atom": -0.31, "structure_is_from": "our own calculations"}, {"formula": "Cs2CN2", "space_group": "C2/m", "share_of_atoms": 0.234, "formation_energy_eV_per_atom": -0.566, "structure_is_from": "the Materials Project"}, {"formula": "CsC2N3", "space_group": "P1", "share_of_atoms": 0.188, "formation_energy_eV_per_atom": -0.25, "structure_is_from": "our own calculations"}, {"formula": "C", "share_of_atoms": 0.172}, {"formula": "Li2CN2", "space_group": "I4/mmm", "share_of_atoms": 0.156, "formation_energy_eV_per_atom": -0.765, "structure_is_from": "the Materials Project"}], "energy_above_that_mixture_meV_per_atom": 161}, "measured": ["The calculation began from the structure of COD 4343692 (Swanson and Ryan, Inorganic Chemistry 12, 283, 1973).", "Measured on Cs2LiMnC6N6 (Fm-3m): volume 18.96 Å³/atom (diffraction)."], "notes_on_the_results": {"notes": ["A learned potential took the relaxation's first steps, and DFT finished it. The crystal may be unstable against a distortion of lower symmetry.", "The starting structure has space group Fm-3m with 16 atoms in the primitive cell.", "The formation energy is relative to bcc Cs, bcc Li, antiferromagnetic δ-Mn (lower in r²SCAN than its usual form), graphite and N₂ molecules.", "The MnCN₂ in the mixture lies 6 meV per atom below a measured form, which is in space group R-3m (COD 1100721).", "Another structure of this formula, a measured one (COD 4343692) in space group Fm-3m, lies 3 meV per atom above the crystal, which counts as a tie, and has nearly the same volume.", "The magnetic order is undecided, since the lowest states are too close to rank with confidence.", "The gap depends on the order: in r²SCAN and on the same k-points, another state, with opposed spins and no net moment, has a gap that is 0.16 eV wider.", "The band gap is indirect, from the zone-boundary point k = (0, 1, 0) to Γ. Both edges of the gap belong to the minority spin. The least direct gap within one spin lies at the zone-boundary point k = (0, 1, 0). Here k is in the reciprocal axes of the conventional cell.", "Without a U, the gap in r²SCAN of a compound with moments on an open d shell can be several times too narrow.", "The search for the ground state also went on from the structure and moments of another calculation of this crystal, which had ended lower than its usual starts, and whose times aren't counted here."]}, "run_times": {"relaxation_and_ground_state": ["r²SCAN single point, 17 runs (spin-polarised): from 12 s (16 atoms, 3×3×3 k-mesh) to 50 s (32 atoms, 64 k-points, light settings) on 4 vCPUs, summing to 6.6 min.", "r²SCAN single point, 3 runs (spin-polarised): from 12 s (16 atoms, 7×7×7 k-mesh) to 22 s (32 atoms, 64 k-points, light settings) on 16 vCPUs (AMD EPYC), summing to 54 s.", "r²SCAN relaxation (16 atoms, 5×5×5 k-mesh, spin-polarised, 8 steps): 44 s on 16 vCPUs (AMD EPYC).", "r²SCAN relaxation (16 atoms, 4×4×4 k-mesh, spin-polarised, 3 steps): 38 s on 4 vCPUs (Intel Xeon).", "r²SCAN single point, 18 runs: from 9 s (16 atoms, 6×6×6 k-mesh, light settings) to 8.2 min (32 atoms, 64 k-points, spin-polarised) on 4 vCPUs, summing to 17 min.", "r²SCAN single point, 5 runs (32 atoms, spin-polarised): from 12 s (108 k-points, light settings) to 26 s (64 k-points) on 16 vCPUs (AMD EPYC), summing to 84 s.", "r²SCAN relaxation, 6 runs (spin-polarised): from 12 s (16 atoms, 75 k-points, 8 steps) to 3.3 min (32 atoms, 36 k-points, 13 steps) on 16 vCPUs, summing to 7.4 min.", "r²SCAN relaxation (16 atoms, 3×3×3 k-mesh, spin-polarised, 6 steps): 30 s on 4 vCPUs (Intel Xeon).", "r²SCAN single point with band energies (16 atoms, 5×5×5 k-mesh, bands at 230 k-points, spin-polarised): 43 s on 16 vCPUs (Intel Xeon).", "r²SCAN single point with band energies, 2 runs (16 atoms, 5×5×5 k-mesh, spin-polarised): 66 s (bands at 30 k-points) and 2.4 min (bands at 44 k-points) on 4 vCPUs (Intel Xeon).", "Together these used 4.8 vCPU-hours."]}}